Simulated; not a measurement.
{"formula": "Sc3Pd4In2", "space_group": "P-3m1", "property": "orbital make-up of the electronic states", "method": {"name": "r²SCAN, with Löwdin's projections of the states", "program": "our DFT code", "known_error": "In our tests on 61 crystals, our DFT code and VASP agreed within 0.05 eV on a centre and 1 point on a share nine times in ten, but another choice of orbitals often changes a share by 10 to 60% of itself, and typically moves a centre by 0.1 eV, or by 0.3 for an early metal's d and 0.7 for a metal's p."}, "notes": ["Our DFT code projects the states on free atoms' orbitals, made orthogonal by Löwdin's method, and our own script averages over energy, so counts and shares are approximate.", "A shell's centre is the mean energy of the middle 80% of its filled states, over all its element's atoms, and its marks are the means around their 10% and 90% points. Its count includes its share of the bonds, so a formally empty shell has one too.", "Energies are from the Fermi level, and states are counted down to −12 eV, or −17 for Sc 3d, In 5s and In 5p. A shell may have gaps between its marks, so its centre is a mean and needn't be a level. Weight in a distant band can pull a mark far out, and the centre too.", "Densities of states are of both spins, and are converged to about 5%, except beside narrow peaks and in dips. Those at the Fermi level are averaged over about 0.1 eV, so beside a steep edge they take in its tail.", "The rest of the states lies in shells that aren't named, such as most elements' outer s, or in no orbital, as between the atoms. Most metals' empty p shells aren't projected on, so their neighbours' counts and shares take in part of that weight.", "The d shell of Sc is wide enough to take in part of the neighbours' states, so its weight in the filled states and at the Fermi level can be too high.", "These states are calculated without spin–orbit coupling, which would split In 5p."], "values": {"filled_shells": {"Sc 3d": {"electrons_per_atom": 1.8, "centre_eV": -2.2, "lower_mark_eV": -4.9, "upper_mark_eV": -0.2}, "Pd 4d": {"electrons_per_atom": 9.3, "centre_eV": -3.42, "lower_mark_eV": -4.5, "upper_mark_eV": -2.2}, "In 5s": {"electrons_per_atom": 1.2, "centre_eV": -6.18, "lower_mark_eV": -7.7, "upper_mark_eV": -1.8}, "In 5p": {"electrons_per_atom": 2.6, "centre_eV": -2.73, "lower_mark_eV": -5.0, "upper_mark_eV": -0.4}}, "states_at_the_fermi_level_per_eV_per_atom": 0.61, "mean_states_per_eV_per_atom_in_ranges_from_the_fermi_level": {"−1.5 to 0 eV": 0.5, "−0.3 to 0 eV": 0.53, "0 to 0.3 eV": 0.61, "0 to 1.5 eV": 0.62}, "shares_at_the_fermi_level_percent": {"Sc 3d": 47, "In 5p": 23, "Pd 4d": 20, "In 5s": 1, "the rest": 9}, "states_at_the_fermi_level_per_eV_per_atom_of_its_element": {"Sc 3d": 0.86, "Pd 4d": 0.27, "In 5s": 0.032, "In 5p": 0.63}}, "structure": {"cell": {"a": 4.622, "c": 8.762}, "sites": [["Sc", "1a", 0, 0, 0], ["Sc", "2d", "1/3", "2/3", 0.4107], ["Pd", "2c", 0, 0, 0.3384], ["Pd", "2d", "1/3", "2/3", 0.0966], ["In", "2d", "1/3", "2/3", 0.7796]], "relaxed_in": "r²SCAN", "starting_structure": "a calculated one from the Alexandria database"}, "ground_state": {"method": "r²SCAN", "program": "our DFT code", "energy_above_hull_meV_per_atom": 61, "magnetic_order": "none"}, "notes_on_the_results": {"notes": ["Within 1.5 eV of the Fermi level the density of states, per eV and atom and averaged over about 0.1 eV, is highest (0.92) at +1.15 eV. Within 1.5 eV of the Fermi level it is lowest (0.33) at −1.45 eV."]}, "run_times": {"this_property": ["Our DFT code, r²SCAN single point with density of states (9 atoms, 324 k-points, 2,048-point k-mesh for the density of states): 19 s on 16 vCPUs (Intel Xeon)."]}}